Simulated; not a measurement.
{"material": "amorphous SiO₂/largely crystalline HfO₂ with an oxide layer of Ga", "family": "dipole layers between amorphous silica and largely crystalline hafnia", "design": {"dopant": "Ga", "codopant": null, "share": 50}, "added_cations_1e14_per_cm2": {"Ga": 7.26}, "method": "Learned potentials made this structure. NEP89 quenched the two films, and PET-MAD relaxed them, and then, with every mass set to 25 u, melted the middle of the stack at 5000 K, held it at 3200 K for 4.5 ps, cooled it to 1400 K in 9 ps and then to 100 K, and relaxed it. r²SCAN at 500 eV (PAW, Γ point, dipole correction) then relaxed it for up to 12 steps, towards 0.12 eV/Å. Atoms tagged 0 stayed where the potentials put them, and those tagged 2 moved as one body. The undoped stacks' and crystalline oxides' values were calculated beforehand in the DFT code, with the same PAW files. A threshold shift is the vacuum step of a blank, which is the same stack with a layer of HfO₂, less this stack's.", "check_against_measurements": "This method missed its check: for six elements, differences between mean shifts were 0.32 V off, where 0.25 was allowed and predicting no change gives 0.44. That supports a large change's direction, and not its size. The other quantities are unchecked. No measured shift was compared for Ga.", "limits": "There is no silicon channel, gate metal or fixed charge, and the layer was put at the interface by hand. The potentials have no explicit long-range electrostatics. PET-MAD's energies favour large dipoles more than r²SCAN's do, so it probably exaggerates differences between layers. The slab's free faces can set its gap. The melt's height is fixed by an assumed volume for each oxide, which the added thickness mostly repeats.", "note": "This is one small glass. Its step scatters from glass to glass by 0.6 to 1.2 V, depending on the layer, so only the mean of many is a prediction. A state's shares are as the DFT code divides it among the atoms, and another division would give other shares.", "zero_of_the_shifts": "The blank only adds HfO₂ to HfO₂, which should shift nothing, yet its vacuum step lies 0.26 ± 0.05 V from that of the stack with no layer, for an unknown cause. So the zero of these shifts is unsure by about that much, and those from the blank were mostly more negative than the measured ones.", "threshold_shift_of_all_cells_V": {"mean": 0.137, "standard_error": 0.067, "cells": 128, "mean_from_the_stack_with_no_layer": 0.402}, "r2SCAN": {"vacuum_step_hafnia_less_silica_eV": -1.563, "slab_gap_eV": 3.931, "highest_filled_state_shares": {"O": 0.94, "Si": 0.01, "Hf": 0.03, "Ga": 0.02}, "lowest_empty_state_shares": {"O": 0.42, "Si": 0.0, "Hf": 0.55, "Ga": 0.03}, "threshold_shift_V": 0.174, "largest_force_left_eV_per_angstrom": 0.07, "dopants": {"Ga": {"effective_coordination_number": 4.0, "oxygen_bond_angstrom": 1.863, "share_of_its_oxygens_on_Si": 0.38, "share_of_its_oxygens_on_Hf": 0.65}}, "Si_O_Si_bridges": 40, "oxygens_on_one_Si": 16, "O_O_bonds": 0}, "structure_from_the_learned_potentials": {"cell_angstrom": [10.5, 10.5, 29.0], "elements": "O O O Si O O Si Si O O O O O O Si O O Si Si O O O Si O O Si Si Si Si O O O Si Si O O O O O O O O O Si O Si O O O O O O Si Si Si O Si O Si O Si O O Si O Si Si O O O O O O O Hf O O O Hf O O O Hf O O O O Hf Hf Hf O Hf Hf Hf O Hf Hf O Hf O Hf Hf O O O Hf Hf O O O O O Hf O O O Hf O O O Hf Hf O Hf O Hf Hf O O O O O O O O O Hf O O O O O O O Ga Ga O O Ga O Ga O O O O Ga O O Ga Ga Ga O O O", "tags": "00101011101100111000011000001111010101111000110011001100011111110000110021212221121112122211212111211121221221111212221222212111111222112222121211111111111111111111", "positions_angstrom": [[1.993, 1.491, 9.074], [4.124, 2.274, 7.678], [9.62, 9.416, 13.477], [9.264, 4.665, 6.153], [8.523, 8.679, 10.116], [5.684, 2.677, 5.646], [4.757, 9.718, 9.681], [2.48, 3.584, 11.545], [8.32, 0.557, 10.585], [8.797, 4.752, 7.708], [6.839, 9.47, 12.161], [0.632, 5.782, 9.887], [2.145, 7.383, 8.138], [10.11, 0.345, 8.83], [7.446, 5.362, 11.13], [9.818, 2.082, 17.359], [3.276, 3.354, 10.128], [0.971, 0.713, 8.067], [4.201, 2.12, 6.072], [4.209, 0.537, 5.71], [8.827, 8.846, 6.163], [3.296, 4.77, 12.314], [8.763, 10.135, 9.382], [0.707, 1.694, 6.784], [6.186, 9.282, 6.142], [2.077, 8.446, 6.905], [9.853, 7.606, 6.473], [4.667, 9.713, 6.53], [5.911, 0.466, 12.034], [2.994, 7.611, 12.069], [9.045, 5.212, 11.439], [7.081, 5.018, 9.544], [0.854, 7.152, 9.102], [8.313, 1.987, 11.305], [7.365, 2.613, 7.777], [6.501, 4.501, 12.096], [4.688, 10.034, 8.119], [3.297, 9.414, 10.234], [0.893, 3.865, 11.391], [0.979, 8.272, 10.234], [4.654, 0.361, 13.021], [10.065, 7.369, 8.099], [2.804, 2.816, 5.499], [7.881, 3.848, 8.695], [5.383, 0.473, 10.499], [9.622, 3.109, 16.03], [1.689, 9.894, 7.51], [1.978, 3.761, 7.776], [9.489, 2.146, 12.348], [7.144, 6.925, 11.499], [3.549, 8.567, 6.23], [7.71, 10.076, 8.166], [2.218, 8.698, 11.206], [0.159, 5.341, 11.401], [2.926, 2.761, 8.645], [8.186, 3.61, 5.48], [1.425, 3.113, 6.39], [5.816, 8.506, 9.921], [9.236, 2.256, 18.869], [0.284, 3.169, 14.928], [7.11, 8.379, 10.867], [6.902, 1.754, 12.188], [8.246, 2.558, 15.391], [0.701, 9.701, 13.546], [9.304, 6.249, 5.737], [7.235, 2.443, 6.155], [7.643, 9.903, 6.556], [7.726, 0.898, 5.864], [8.415, 3.015, 10.031], [4.977, 1.122, 15.71], [0.268, 4.088, 5.82], [0.856, 7.983, 5.921], [8.342, 4.851, 23.467], [6.606, 8.216, 19.598], [1.798, 3.099, 23.091], [3.059, 3.635, 17.578], [8.34, 1.352, 23.463], [0.326, 10.1, 21.706], [9.713, 8.349, 21.992], [1.449, 8.61, 14.49], [9.45, 4.601, 16.648], [0.324, 3.101, 21.704], [1.654, 6.665, 19.653], [2.122, 1.332, 18.866], [10.186, 6.551, 19.142], [3.049, 10.106, 21.508], [1.51, 4.708, 19.975], [1.799, 10.1, 23.094], [1.799, 6.598, 23.087], [7.049, 6.599, 23.095], [4.75, 10.341, 17.961], [3.854, 1.584, 17.429], [4.465, 8.351, 21.99], [0.856, 10.152, 19.153], [3.093, 8.352, 23.46], [7.6, 9.869, 19.304], [5.668, 6.507, 18.948], [7.385, 9.665, 17.279], [7.046, 3.099, 23.092], [3.916, 7.632, 19.258], [1.235, 7.676, 16.198], [6.33, 2.756, 15.434], [0.65, 1.35, 23.52], [1.106, 0.67, 14.108], [3.093, 4.849, 23.458], [9.712, 1.35, 21.992], [3.406, 1.436, 14.177], [5.902, 8.353, 23.52], [5.575, 3.098, 21.702], [4.506, 1.992, 19.673], [2.598, 1.488, 15.969], [4.616, 6.254, 13.961], [6.128, 3.153, 19.378], [3.051, 6.601, 21.504], [10.089, 1.295, 19.867], [5.577, 6.601, 21.705], [4.46, 1.349, 21.992], [0.652, 4.852, 23.517], [4.826, 8.414, 16.227], [8.3, 10.1, 21.509], [7.048, 10.1, 23.092], [9.711, 4.85, 21.992], [8.343, 8.35, 23.465], [5.825, 6.578, 15.489], [0.652, 8.347, 23.518], [2.644, 3.241, 19.514], [8.852, 5.502, 18.265], [7.013, 4.983, 19.259], [9.446, 9.421, 18.998], [7.653, 1.644, 19.105], [4.539, 4.706, 19.834], [8.299, 6.6, 21.509], [0.327, 6.599, 21.698], [5.901, 4.85, 23.517], [5.726, 2.853, 17.424], [2.014, 6.435, 17.686], [4.464, 4.849, 21.988], [5.899, 1.349, 23.518], [3.046, 3.095, 21.505], [3.092, 1.351, 23.468], [6.427, 4.712, 15.187], [8.297, 3.103, 21.508], [1.327, 8.57, 20.122], [5.579, 10.101, 21.699], [0.428, 2.233, 13.387], [8.171, 8.149, 16.595], [9.314, 3.805, 19.262], [4.69, 3.053, 14.078], [3.062, 5.253, 16.723], [0.75, 6.126, 12.659], [5.039, 4.643, 13.134], [7.364, 7.897, 14.91], [4.764, 5.919, 17.142], [6.957, 0.118, 14.738], [1.445, 9.779, 12.114], [7.878, 9.39, 13.838], [2.262, 6.067, 15.207], [2.322, 2.371, 12.654], [2.525, 6.334, 13.283], [3.793, 8.794, 17.82], [5.877, 9.998, 16.125], [1.929, 9.161, 17.513], [9.857, 7.624, 16.516], [7.252, 6.718, 17.398]]}, "structure_after_r2SCAN": {"cell_angstrom": [10.5, 10.5, 29.0], "elements": "O O O Si O O Si Si O O O O O O Si O O Si Si O O O Si O O Si Si Si Si O O O Si Si O O O O O O O O O Si O Si O O O O O O Si Si Si O Si O Si O Si O O Si O Si Si O O O O O O O Hf O O O Hf O O O Hf O O O O Hf Hf Hf O Hf Hf Hf O Hf Hf O Hf O Hf Hf O O O Hf Hf O O O O O Hf O O O Hf O O O Hf Hf O Hf O Hf Hf O O O O O O O O O Hf O O O O O O O Ga Ga O O Ga O Ga O O O O Ga O O Ga Ga Ga O O O", "tags": "00101011101100111000011000001111010101111000110011001100011111110000110021212221121112122211212111211121221221111212221222212111111222112222121211111111111111111111", "positions_angstrom": [[1.993, 1.491, 9.074], [4.124, 2.274, 7.678], [9.79, 9.586, 13.336], [9.264, 4.665, 6.153], [8.527, 8.699, 10.112], [5.684, 2.677, 5.646], [4.758, 9.736, 9.671], [2.596, 3.706, 11.504], [8.333, 0.591, 10.57], [8.797, 4.752, 7.708], [6.865, 9.522, 12.11], [0.699, 5.762, 9.878], [2.145, 7.383, 8.138], [10.11, 0.345, 8.83], [7.492, 5.398, 11.093], [10.13, 2.388, 17.125], [3.308, 3.447, 10.067], [0.971, 0.713, 8.067], [4.201, 2.12, 6.072], [4.209, 0.537, 5.71], [8.827, 8.846, 6.163], [3.374, 4.941, 12.222], [8.763, 10.151, 9.377], [0.707, 1.694, 6.784], [6.186, 9.282, 6.142], [2.077, 8.446, 6.905], [9.853, 7.606, 6.473], [4.667, 9.713, 6.53], [5.941, 0.51, 12.012], [3.03, 7.756, 12.007], [9.09, 5.267, 11.405], [7.094, 5.037, 9.523], [0.854, 7.152, 9.102], [8.34, 2.026, 11.28], [7.365, 2.613, 7.777], [6.566, 4.521, 12.055], [4.688, 10.034, 8.119], [3.265, 9.447, 10.107], [0.96, 3.922, 11.506], [0.948, 8.281, 10.236], [4.729, 0.416, 13.048], [10.065, 7.369, 8.099], [2.804, 2.816, 5.499], [7.881, 3.848, 8.695], [5.365, 0.494, 10.495], [9.898, 3.407, 15.804], [1.689, 9.894, 7.51], [1.978, 3.761, 7.776], [9.509, 2.193, 12.325], [7.16, 6.948, 11.476], [3.549, 8.567, 6.23], [7.71, 10.076, 8.166], [2.213, 8.798, 11.13], [0.198, 5.406, 11.403], [2.926, 2.761, 8.645], [8.186, 3.61, 5.48], [1.425, 3.113, 6.39], [5.801, 8.516, 9.924], [9.569, 2.578, 18.639], [0.545, 3.458, 14.682], [7.109, 8.4, 10.846], [6.912, 1.816, 12.125], [8.51, 2.843, 15.202], [0.846, 9.942, 13.439], [9.304, 6.249, 5.737], [7.235, 2.443, 6.155], [7.643, 9.903, 6.556], [7.726, 0.898, 5.864], [8.462, 3.052, 10.014], [5.243, 1.386, 15.58], [0.268, 4.088, 5.82], [0.856, 7.983, 5.921], [8.717, 5.19, 23.241], [6.939, 8.533, 19.389], [2.173, 3.438, 22.865], [3.364, 3.89, 17.353], [8.715, 1.691, 23.237], [0.702, 10.439, 21.48], [10.088, 8.688, 21.766], [1.624, 8.88, 14.391], [9.722, 4.901, 16.414], [0.7, 3.44, 21.478], [2.007, 6.99, 19.48], [2.467, 1.629, 18.75], [10.533, 6.819, 18.966], [3.425, 10.445, 21.282], [1.874, 5.036, 19.806], [2.174, 10.438, 22.867], [2.174, 6.937, 22.861], [7.425, 6.938, 22.869], [5.074, 10.59, 17.837], [4.186, 1.831, 17.315], [4.84, 8.69, 21.763], [1.183, 10.464, 18.977], [3.468, 8.69, 23.233], [7.92, 10.189, 19.087], [5.983, 6.815, 18.742], [7.693, 9.963, 17.067], [7.421, 3.438, 22.866], [4.235, 7.936, 19.076], [1.454, 7.924, 16.077], [6.588, 2.991, 15.218], [1.025, 1.689, 23.293], [1.213, 0.914, 13.995], [3.468, 5.188, 23.232], [10.088, 1.688, 21.766], [3.551, 1.614, 14.137], [6.277, 8.692, 23.294], [5.95, 3.437, 21.475], [4.866, 2.32, 19.468], [2.834, 1.516, 15.953], [4.758, 6.468, 13.844], [6.488, 3.487, 19.143], [3.426, 6.94, 21.277], [10.438, 1.645, 19.645], [5.952, 6.94, 21.479], [4.835, 1.688, 21.766], [1.027, 5.191, 23.291], [5.105, 8.691, 16.051], [8.676, 10.439, 21.282], [7.423, 10.439, 22.866], [10.086, 5.189, 21.766], [8.718, 8.688, 23.239], [6.06, 6.816, 15.29], [1.027, 8.686, 23.292], [2.975, 3.568, 19.308], [9.181, 5.842, 18.031], [7.358, 5.317, 19.059], [9.773, 9.758, 18.799], [7.996, 1.961, 18.897], [4.887, 5.026, 19.612], [8.674, 6.939, 21.283], [0.702, 6.938, 21.472], [6.276, 5.188, 23.29], [6.073, 3.148, 17.218], [2.358, 6.731, 17.514], [4.839, 5.188, 21.761], [6.274, 1.688, 23.292], [3.421, 3.434, 21.278], [3.467, 1.69, 23.241], [6.627, 4.945, 14.982], [8.672, 3.442, 21.282], [1.624, 8.875, 19.96], [5.954, 10.44, 21.473], [0.565, 2.457, 13.172], [8.414, 8.421, 16.381], [9.645, 4.132, 19.01], [4.775, 3.275, 14.034], [3.34, 5.52, 16.528], [0.792, 6.258, 12.606], [5.119, 4.834, 13.073], [7.602, 8.109, 14.719], [5.032, 6.194, 16.951], [7.188, 0.366, 14.541], [1.531, 9.973, 11.98], [8.062, 9.596, 13.662], [2.403, 6.288, 15.071], [2.545, 2.462, 12.541], [2.575, 6.479, 13.189], [4.072, 9.071, 17.628], [6.144, 10.27, 15.954], [2.196, 9.422, 17.359], [10.079, 7.808, 16.424], [7.497, 7.001, 17.186]]}, "run_times": ["melt and quench of 2 cells with the learned potential PET-MAD, 64 runs (164 atoms): 2,658 to 6,344 s each on 4 vCPUs (AMD EPYC, Intel Xeon).", "r²SCAN relaxation, 128 runs (164 atoms): 89 to 1,094 s each on 16 vCPUs (AMD EPYC, Intel Xeon).", "HSE06 single point, 4 runs (164 atoms): 358 to 728 s each on 16 vCPUs (AMD EPYC, Intel Xeon)."]}